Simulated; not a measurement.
{"formula": "CeAuAl3", "space_group": "I4mm", "property": "orbital make-up of the electronic states", "method": {"name": "r²SCAN, with Löwdin's projections of the states", "program": "our DFT code", "known_error": "In our tests on 61 crystals, our DFT code and VASP agreed within 0.05 eV on a centre and 1 point on a share nine times in ten, but another choice of orbitals often changes a share by 10 to 60% of itself, and typically moves a centre by 0.1 eV, or by 0.3 for an early metal's d and 0.7 for a metal's p."}, "notes": ["Our DFT code projects the states on free atoms' orbitals, made orthogonal by Löwdin's method, and our own script averages over energy, so counts and shares are approximate.", "A shell's centre is the mean energy of the middle 80% of its filled states, over all its element's atoms, and its marks are the means around their 10% and 90% points. Its count includes its share of the bonds, so a formally empty shell has one too.", "Energies are from the Fermi level, and states are counted down to −12 eV, or −17 for Ce 5d and Al 3p. A shell may have gaps between its marks, so its centre is a mean and needn't be a level. Weight in a distant band can pull a mark far out, and the centre too.", "Densities of states are of both spins, and are converged to about 5%, except beside narrow peaks and in dips. Those at the Fermi level are averaged over about 0.1 eV, so beside a steep edge they take in its tail.", "The rest of the states lies in shells that aren't named, such as most elements' outer s, or in no orbital, as between the atoms. Most metals' empty p shells aren't projected on, so their neighbours' counts and shares take in part of that weight.", "The d shell of Ce is wide enough to take in part of the neighbours' states, so its weight in the filled states and at the Fermi level can be too high.", "These states are calculated without spin–orbit coupling, which would split Au 5d and Ce 4f.", "The remaining notes are on the crystal's structure and ground state.", "r²SCAN leaves the 4f electron of trivalent Ce at the Fermi level, which can make an insulator a metal. A partly filled 4f shell has several states in r²SCAN, and a calculation can end in one that is up to 0.1 eV per atom above the lowest.", "r²SCAN can give a metal moments that are too large, or that the real one lacks, and can choose the wrong order."], "caution": "The crystal's structure or ground state is in some doubt; see the notes after the results.", "values": {"filled_shells": {"Ce 5d": {"electrons_per_atom": 2.3, "centre_eV": -2.25, "lower_mark_eV": -6.4, "upper_mark_eV": -0.4}, "Ce 4f": {"electrons_per_atom": 1.1, "centre_eV": -0.42, "lower_mark_eV": -1.5, "upper_mark_eV": -0.2}, "Au 5d": {"electrons_per_atom": 9.5, "centre_eV": -5.82, "lower_mark_eV": -6.6, "upper_mark_eV": -4.5}, "Al 3p": {"electrons_per_atom": 2.2, "centre_eV": -3.17, "lower_mark_eV": -7.2, "upper_mark_eV": -0.8}}, "states_at_the_fermi_level_per_eV_per_atom": 0.28, "mean_states_per_eV_per_atom_in_ranges_from_the_fermi_level": {"−1.5 to 0 eV": 0.6, "−0.3 to 0 eV": 0.49, "0 to 0.3 eV": 0.27, "0 to 1.5 eV": 1.47}, "shares_at_the_fermi_level_percent": {"Ce 4f": 32, "Al 3p": 30, "Ce 5d": 24, "Au 5d": 3, "the rest": 11}, "states_at_the_fermi_level_per_eV_per_atom_of_its_element": {"Ce 5d": 0.33, "Ce 4f": 0.45, "Au 5d": 0.042, "Al 3p": 0.14}}, "structure": {"cell": {"a": 4.314, "c": 10.947}, "sites": [["Ce", "2a", 0, 0, 0], ["Au", "2a", 0, 0, 0.3615], ["Al", "2a", 0, 0, 0.5886], ["Al", "4b", 0, 0.5, 0.2373]], "relaxed_in": "r²SCAN", "starting_structure": "a calculated one from the Materials Project"}, "ground_state": {"method": "r²SCAN", "program": "our DFT code", "energy_above_hull_meV_per_atom": 0, "magnetic_order": "antiferromagnetic", "kind_of_order_is_decided_in_this_method": false}, "notes_on_the_results": {"notes": ["Within 1.5 eV of the Fermi level the density of states, per eV and atom and averaged over about 0.1 eV, is highest (5.06) at +1.45 eV. Within 1.5 eV of the Fermi level it is lowest (0.26) at +0.20 eV.", "The remaining notes are on the crystal's structure and ground state.", "The magnetic order is undecided, since the lowest states are too close to rank with confidence.", "Spin–orbit coupling takes the ground state's density of states at the Fermi level from 0.28 to 0.77 per eV per atom. So large a change may come from a sharp peak, and is then unreliable."]}, "run_times": {"this_property": ["Our DFT code, r²SCAN single point with density of states (10 atoms, 294 k-points, 1,859-point k-mesh for the density of states, spin-polarised): 2.5 min on 16 vCPUs (Intel Xeon)."]}}